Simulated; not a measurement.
{"formula": "C6H8Cl4N4Pt", "space_group": "C2/c", "property": "relaxed structure and formation energy", "method": {"name": "r²SCAN+rVV10", "program": "dft", "known_error": "On molecular and organic crystals with hydrogen in our tests, none with a Hubbard U, it put 14 formation energies 0.1 eV per atom below their measured enthalpies, and made volumes 5% too small, on average. Its competing phases and elements may have used any of our builds. Put on one zero, their energies agreed within 0.13 meV per atom in nine of ten, but about one magnetic run in fifty ended in another state."}, "notes": ["The values with spin–orbit coupling rest on a further run, with no atom moved. All the others leave it out.", "The hull is built from a list of measured and predicted phases of these elements, in the same method. Most of those were relaxed by a learned potential and then loosely by DFT, which in a few left the potential's cell as it was.", "In our tests the cohesive energies of 22 transition metals missed by 0.4 eV per atom on average, and a compound carries its elements' errors in proportion.", "The formation energy leaves out zero-point energy, which matters with so much hydrogen, and in our tests those of compounds rich in N–H bonds lay 0.06 to 0.19 eV per atom below their measured enthalpies.", "The cohesive energy is relative to free atoms, and not to free molecules.", "An organic compound can lie far above the hull and still keep, since its bonds change only over high barriers.", "The groups are judged by their atoms' distances, and leave out bonds to metals.", "A label such as C1 counts that element's sites, in the structure's order.", "The formation energy is relative to fcc Pt, graphite, N₂ molecules, H₂ molecules and Cl₂ molecules.", "Our list of phases has no other structure of this formula, so none was compared.", "In a crystal of molecules, the gap in r²SCAN+rVV10 was typically 35 to 45% narrower than by G₀W₀ in our tests."], "values": {"formation_energy_eV_per_atom": -0.28, "energy_above_hull_meV_per_atom": 187, "cohesive_energy_eV_per_atom": 4.43, "band_gap_eV": 2.37, "gap_is_direct": false, "least_direct_gap_eV": 2.38, "density_g_per_cm3": 2.7, "volume_Å3_per_atom": 12.63, "magnetic_order": "none", "formation_energy_with_spin_orbit_eV_per_atom": -0.283, "band_gap_with_spin_orbit_eV": 2.41, "least_direct_gap_with_spin_orbit_eV": 2.43, "covalent_groups_of_non_metals_per_formula_unit": {"C3H4N2": 2}, "dimensions_of_bonding": 0, "is_polar": false, "nearest_neighbours_Å": {"N–H": 1.01, "C–H": 1.08, "C–N": 1.33, "Pt–N": 2.02, "Pt–Cl": 2.33}, "neighbours": {"Pt": "2 N at 2.02 Å (90° apart) and 4 Cl at 2.33 Å [PtN₂Cl₄ octahedron]", "C1 and C2": "1 H at 1.08 Å, 1 C at 1.36 Å and 1 N at 1.37 to 1.38 Å (C–C–N 106 to 108°)", "C3": "1 H at 1.08 Å and 2 N at 1.33 Å (N–C–N 108°)", "N1": "2 C at 1.33 and 1.38 Å (108° apart) and 1 Pt at 2.02 Å", "N2": "1 H at 1.01 Å and 2 C at 1.33 and 1.37 Å (C–N–C 110°)", "H1, H2 and H3": "1 C at 1.08 Å", "H4": "1 N at 1.01 Å, facing 1 Cl at 2.63 Å (N–H···Cl 126°)", "Cl1 and Cl2": "1 Pt at 2.33 Å"}, "lowest_mixture_of_other_formulas": [{"formula": "(NH4)2PtCl6", "space_group": "P2_1/c", "share_of_atoms": 0.37, "formation_energy_eV_per_atom": -0.754, "structure_is_by_analogy": true}, {"formula": "NH4Cl", "space_group": "P-43m", "share_of_atoms": 0.261, "formation_energy_eV_per_atom": -0.706, "structure_is_from": "the Materials Project"}, {"formula": "C", "share_of_atoms": 0.261}, {"formula": "N2", "space_group": "P4_2/mnm", "share_of_atoms": 0.087, "formation_energy_eV_per_atom": -0.047, "structure_is_from": "the Materials Project"}, {"formula": "Pt", "share_of_atoms": 0.022}], "energy_above_that_mixture_meV_per_atom": 187}, "measured": ["Measured at 120 K: a = 7.726 Å, b = 11.876 Å, c = 12.947 Å and β = 93.33° (Bokach et al., Acta Crystallographica E, 2012; COD 2234715). The relaxed volume is 2.0% smaller. In the measured cell, the relaxed fractional coordinates put every atom but H within 0.05 Å of its measured place, and every H within 0.18 Å. A measured place of H is often rough, above all where it was found with X-rays, which hardly see H and put it too near the atom that it is bonded to.", "Measured: volume 12.89 Å³/atom (120 K, diffraction)."], "structure": {"cell": {"a": 7.646, "b": 11.761, "c": 12.958, "beta": 94.26}, "sites": [["Pt", "4e", 0, 0.1315, 0.25], ["C", "8f", 0.0027, 0.2589, 0.4551], ["C", "8f", 0.0805, 0.3509, 0.5032], ["C", "8f", 0.1678, 0.3403, 0.3447], ["N", "8f", 0.0596, 0.2535, 0.3568], ["N", "8f", 0.1814, 0.4, 0.4324], ["H", "8f", 0.0757, 0.3835, 0.5806], ["H", "8f", 0.0861, 0.1972, 0.0169], ["H", "8f", 0.2364, 0.3593, 0.2771], ["H", "8f", 0.2367, 0.0328, 0.5552], ["Cl", "8f", 0.0726, 0.0109, 0.871], ["Cl", "8f", 0.2108, 0.6338, 0.2945]], "relaxed_in": "r²SCAN+rVV10", "before_relaxation": {"source": "a measured one from the Crystallography Open Database", "space_group": "C2/c", "cell": {"a": 7.726, "b": 11.876, "c": 12.947, "beta": 93.33}, "sites": [["Pt", "4e", 0, 0.1322, 0.25], ["C", "8f", 0.0036, 0.2603, 0.4555], ["C", "8f", 0.079, 0.3503, 0.5026], ["C", "8f", 0.1675, 0.3389, 0.3449], ["N", "8f", 0.0594, 0.2545, 0.3576], ["N", "8f", 0.1812, 0.3987, 0.4316], ["H", "8f", 0.0644, 0.3754, 0.5712], ["H", "8f", 0.0747, 0.2097, 0.0148], ["H", "8f", 0.2259, 0.3543, 0.2838], ["H", "8f", 0.2451, 0.0338, 0.5641], ["Cl", "8f", 0.0717, 0.0076, 0.87], ["Cl", "8f", 0.2153, 0.6345, 0.2965]]}}, "notes_on_the_results": {"notes": ["DFT reaches this structure both by itself and after a learned potential has taken the relaxation's first steps. No distortion of lower symmetry was looked for, except any that an order of spins or orbitals brings, so the crystal may be unstable against one.", "The strongest bonds, judged by their lengths, form separate PtC₆N₄H₈Cl₄ groups, and the shortest contact between those is H–Cl at 2.63 Å. Between atoms other than H it is N–Cl at 3.30 Å.", "No moments survive from a start with parallel spins.", "The band gap is indirect, from a point near k = (0.33, 0.67, −0.22) to the zone-boundary point k = (0, 1, 0). The least direct gap lies at the zone-boundary point k = (0, 1, 0). Here k is in the reciprocal axes of the conventional cell."]}, "run_times": {"relaxation_and_ground_state": ["The learned potential PET-MAD, first guess at the structure, which DFT may not use (46 atoms): 24 s on 4 vCPUs (AMD EPYC).", "r²SCAN+rVV10 single point, 3 runs (46 atoms): from 8 s (12 k-points) to 11 s (18 k-points, spin-polarised) on 16 vCPUs (AMD EPYC), summing to 29 s.", "r²SCAN+rVV10 relaxation, 4 runs (46 atoms): from 14 s (12 k-points, 6 steps) to 43 s (12 k-points, 7 steps) on 16 vCPUs (AMD EPYC), summing to 1.7 min.", "r²SCAN+rVV10 single point with band energies, 2 runs (46 atoms, 18 k-points): 17 s (bands at 22 k-points) and 18 s (bands at 57 k-points) on 16 vCPUs (AMD EPYC).", "r²SCAN+rVV10+SOC single point with band energies (46 atoms, 12 k-points, bands at 11 k-points): 14 s on 16 vCPUs (AMD EPYC).", "Together these used 50 vCPU-minutes."]}}